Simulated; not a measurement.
{"formula": "Cs3TbF6", "space_group": "Fm-3m", "property": "surface energy and band edges", "of": {"face": "(1 1 1)", "termination": "half a plane of Cs, with Cs at 1.44 Å and 3 F at 1.62 Å beneath it as cut"}, "method": {"name": "r²SCAN on a slab", "program": "our DFT code"}, "notes": ["The cut leaves half of one plane on each side, and a face that ends in a whole plane can have very different values.", "The cut breaks 21.0 Cs–F (2.80 to 3.54 Å) bonds per nm², for the two new faces together.", "The slab is bare and stoichiometric. A learned potential (PET-OMat) chose its cut and starting positions, from which r²SCAN relaxed it, with its middle held.", "The remaining notes are on the crystal's structure and ground state.", "A real form can lie above another if it is made at high pressure or temperature. DFT can also misrank two forms, as r²SCAN puts rutile above anatase, and hcp Co above bcc.", "Tb is calculated as trivalent, with its 4f electrons held in the core, so their moment and levels are left out. Its PAW file is pslibrary's, regenerated with an added f projector that was set by agreement with VASP.", "Tb's filled 4f level can really lie above the anions' bands, and narrow the gap greatly.", "The gap in r²SCAN is usually too narrow, unless a real 4f level lies inside it."], "caution": "Some of these results are doubtful; see the notes after them.", "values": {"surface_energy_J_per_m2": null, "ionisation_energy_eV": null, "electron_affinity_eV": null}, "structure": {"cell": {"a": 9.96}, "sites": [["Cs", "4a", 0, 0, 0], ["Cs", "8c", 0.25, 0.25, 0.25], ["Tb", "4b", 0.5, 0.5, 0.5], ["F", "24e", 0.2812, 0, 0]], "relaxed_in": "r²SCAN", "starting_structure": "a calculated one from the Materials Project", "slab": {"atoms": 60, "thickness_A": 17.3, "surface_cell": {"a": 7.04, "b": 12.2, "gamma": 90.0}}}, "ground_state": {"method": "r²SCAN", "program": "our DFT code", "energy_above_hull_meV_per_atom": 38, "magnetic_order_without_4f_moments": "none"}, "notes_on_the_results": {"notes": ["More than 3.5 Å below the face, neighbouring atoms move 1.1 Å against each other as the slab relaxes, so it may no longer be a piece of this crystal. So its figures are unreliable, and none is given as a value.", "The remaining notes are on the crystal's structure and ground state.", "The crystal lies 38 meV per atom above another structure of this formula, one from OQMD in space group P2_1/c."], "on_the_method": {"known_error": "None applies, since it gives no value."}}, "run_times": {"this_property": ["The learned potential PET-OMat, first guess at the structure, which DFT may not use (10 atoms): 10 s on 4 vCPUs (AMD EPYC).", "The learned potential PET-OMat, screening and relaxations of candidate slabs, 3 runs (at most 128 atoms): from 2.5 min (1 face) to 9.2 min (7 faces) on 16 vCPUs (AMD EPYC), summing to 15 min.", "Our DFT code, r²SCAN relaxation in a fixed cell, 5 runs (cell with vacuum): from 11 s (30 atoms, 9 k-points, 5 steps) to 57 s (60 atoms, 6 k-points, 9 steps) on 16 vCPUs (AMD EPYC), summing to 2.3 min.", "Our DFT code, r²SCAN single point, 3 runs (cell with vacuum): from 16 s (50 atoms, 9 k-points) to 23 s (60 atoms, 6 k-points) on 16 vCPUs (AMD EPYC), summing to 56 s.", "Our DFT code, r²SCAN single point, 7 runs: from 8 s (10 atoms, 45 k-points) to 42 s (30 atoms, 9 k-points, cell with vacuum) on 4 vCPUs (AMD EPYC), summing to 2.7 min.", "Our DFT code, r²SCAN single point with band energies, 2 runs (50 atoms, 9 k-points, cell with vacuum): 36 s (bands at 16 k-points) and 38 s (bands at 14 k-points) on 16 vCPUs (AMD EPYC).", "Our DFT code, r²SCAN single point with band energies (10 atoms, 3×3×3 k-mesh, bands at 1 k-point): 6 s on 4 vCPUs (AMD EPYC).", "Our DFT code, HSE06 single point with band energies, 2 runs (10 atoms, 3×3×3 k-mesh, bands at 1 k-point): 19 to 27 s each on 16 vCPUs (AMD EPYC).", "Our DFT code, HSE06 single point, 2 runs (30 atoms, 4 k-points, cell with vacuum): 7.1 to 11 min each on 16 vCPUs (AMD EPYC).", "Together these used 11 vCPU-hours.", "These runs were for 3 cuts of its faces together."]}}